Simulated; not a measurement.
{"step": "COH* → CO* + H*", "face": "ZrSi₂(021)", "about": "Part of a network of reactions for the thermal atomic layer deposition of ZrSi2 on itself. The slab was cut from the crystal at rev-vdW-DF2's lattice (a = 3.698, b = 14.789, c = 3.674 Å), and is 8.9 Å thick, with its lowest 56% of atoms held and Si outermost. In rev-vdW-DF2 it had the lowest surface energy, by only 2.8%, of 36 endings of 9 low-index faces that aren't polar, each in its smallest cell, at chemical potentials midway between those of the film's equilibria with its two neighbouring solids. In rev-vdW-DF2's tests of this slab with Cl, CO and an adatom, a finer k-mesh than the energies' moved an energy of adsorption by up to 0.02 eV (1.3%), a wider cell (where the site was the same) by 0.03 eV (2.3%), and more held layers by 0.10 eV (7.1%), where the percentages are of those energies' mean size. By rev-vdW-DF2's static energies this ending would take up more Si even at the film's Si-poor limit, so a lone fragment here binds to a face that would probably be partly covered.", "method": "Plane-wave PAW DFT in our DFT code. rev-vdW-DF2 made the structures and vibrations, from starts that learned potentials proposed, and r²SCAN+rVV10, optB88-vdW and RPBE are single points on those structures. optB88-vdW is close kin to rev-vdW-DF2, so their agreement shows little, and RPBE has no dispersion, so it binds large fragments too weakly. A star marks what is adsorbed. Each fragment is alone in its cell on a clean face, where a film that grows is crowded and rough. Energies are electronic, with no zero-point energy unless they say so. The slab is Zr18Si36, with its lowest 30 atoms held, in a cell of 0.92 nm² by 25 Å, with a dipole correction. Its k-mesh is 2×2 shifted for structures and 3×3 for energies, which are extrapolated from a Gaussian smearing of 0.2 eV. Each energy had a search for lower electronic states. rev-vdW-DF2's also tested for a magnet, and the other methods have spin only where it found one. Wavenumbers are with the slab held still, so by the reduced mass the stretch of a bond to one of its atoms is too low, by up to about half where that atom is much the lighter. Reactants and products are each at their lowest found, and apart, from runs that aren't among those timed here. Atoms count as bonded within 1.22 times the sum of their covalent radii plus 0.1 Å, and hollows of different stacking aren't told apart.", "search": "The learned potential PET-MAD began 18 scans and 40 guesses with the bonds half made, and refined the lowest, which it also tried at 24 other places. Another learned potential climbed from 32 copies of the lowest tops. DFT tried 1 of the lowest paths, and a lower one may exist. Moves between sites and conformers are taken to be faster than the step. One calculator jumped between all these structures, which is the likely cause of any warning on its trajectory's energy.", "known_errors": ["Against 15 barriers of small molecules on Ru, Rh, Ir and NiAl, derived from measurements (three are those of functionals that match molecular beams, one of them RPBE), the mean absolute error was 0.41 eV (46% of the mean size) in rev-vdW-DF2, 0.50 (55%) in r²SCAN+rVV10, 0.35 (39%) in optB88-vdW and 0.16 (18%) in RPBE. On average rev-vdW-DF2 put the 7 from the gas 0.56 eV (77%) too low, the 5 splittings on the surface 0.29 eV (31%) too low and the 3 recombinations 0.28 eV (22%) too high. In rev-vdW-DF2, 29 differences between them of over 0.2 eV (0.87 on average) were 58% off, and 86% had the right sign. So rev-vdW-DF2 missed our pass mark (0.2 eV and 25%, with differences under 50% off and 85% right in sign). RPBE met it. Trends between faces are barely tested. No measured case had a halogen, a precursor or a large ligand, or was on Mo or a silicide.", "A random 162 steps were searched again on PET-MAD alone, about three times as hard and from another seed. In rev-vdW-DF2 its top was over 0.1 eV lower (about 14% of a typical barrier) in 24, and that much higher in 11. Only 10 of the lower ones were converged saddles that lead to the products, and those were at most 0.5 eV lower.", "As a test of the program alone, VASP made r²SCAN+rVV10 single points on the same structures for 1099 steps of smaller fragments without spin. Its barriers differed from our DFT code's by a mean 0.004 eV (0.6% of their mean size), and by at most 0.03."], "outcome": "The top is a saddle that was converged on DFT's forces, with a negative curvature along its mode. DFT relaxations from its two sides gave the structures before and after it. Those could stop at 0.05 eV/Å, so either may be a shelf and no true minimum.", "top_above_the_reactants_eV": {"rev-vdW-DF2": 0.49, "r²SCAN+rVV10": 0.63, "optB88-vdW": 0.49, "RPBE": 0.68, "range": "0.19 eV, 33% of their mean size (0.14 eV without RPBE)"}, "reaction_energy_eV": {"rev-vdW-DF2": -0.85, "r²SCAN+rVV10": -0.81, "optB88-vdW": -0.93, "RPBE": -0.88, "range": "0.12 eV, 14% of their mean size (0.12 eV without RPBE)", "signs": "agree"}, "rates": {"about": "By transition-state theory, at kT/h over the highest in free energy of the top and the two sides, with no tunnelling, diffusion or count of equivalent paths. Where two fragments meet, a constant is per site, and is to be multiplied by both coverages. The adsorbate's atoms vibrate harmonically on a rigid slab, with imaginary modes and those under 50 cm⁻¹ raised to that, which understates the entropy of what is loosely bound.", "°C": [200, 300, 400], "forward": {"rev-vdW-DF2_zero_point_change_to_the_top_eV": -0.16, "rev-vdW-DF2_prefactor_over_the_top_at_300_°C_per_s": "1.7e+12", "log10_rate_constant_per_s": {"rev-vdW-DF2": [8.7, 9.4, 9.8], "r²SCAN+rVV10": [7.2, 8.1, 8.7], "optB88-vdW": [8.7, 9.3, 9.8], "RPBE": [6.7, 7.7, 8.4], "range": [2.0, 1.7, 1.4], "range_without_RPBE": [1.5, 1.3, 1.1]}}, "backward": {"rev-vdW-DF2_zero_point_change_to_the_top_eV": -0.07, "rev-vdW-DF2_prefactor_over_the_top_at_300_°C_per_s": "7.9e+11", "log10_rate_constant_per_s": {"rev-vdW-DF2": [-1.6, 0.8, 2.4], "r²SCAN+rVV10": [-2.7, -0.2, 1.6], "optB88-vdW": [-2.5, 0.1, 1.8], "RPBE": [-4.0, -1.2, 0.8], "range": [2.4, 2.0, 1.6], "range_without_RPBE": [1.1, 1.0, 0.8]}}}, "in_rev-vdW-DF2": {"apart": {"COH*": "C to 2 Si and 2 Zr", "CO*": "C to 1 Zr", "H*": "H to 1 Si and 1 Zr"}, "along_the_path": {"before": {"eV_against_the_top_on_the_structures_mesh": -0.26, "parting_O2–H3_Å": 0.99, "bonded": "C to 1 Si and 2 Zr; O to 1 Zr"}, "top": {"eV_against_the_top_on_the_structures_mesh": 0.0, "parting_O2–H3_Å": 1.25, "bonded": "C to 1 Si and 2 Zr; O to 1 Zr; H to 1 Si"}, "after": {"eV_against_the_top_on_the_structures_mesh": -0.73, "parting_O2–H3_Å": 2.42, "bonded": "C to 1 Si and 2 Zr; O to 1 Zr; H to 1 Si"}}, "at_the_top": {"bonds_to_the_slab_Å": {"C1–Si(s)": [1.91], "C1–Zr(s)": [2.26, 2.4], "O2–Zr(s)": [2.44], "H3–Si(s)": [1.81]}, "own_bonds_Å": {"C1–O2": 1.32, "O2–H3": 1.25}, "bader_charge_e": -1.38, "bader_charges_e": {"C1": -0.51, "O2": -1.05, "H3": 0.18}, "work_function_eV": {"clean": 4.95, "with_it": 5.04}, "d_band_centre_of_the_bonded_atoms_when_clean_eV": 1.31, "largest_move_of_a_slab_atom_Å": 0.26, "wavenumbers_cm-1": "1261i 207 281 362 405 448 835 1107 1228", "structure_Å": "C1 0.00 0.00 0.45; O2 -0.07 -1.11 1.17; H3 0.68 -2.02 0.76; Zr(s) -0.93 -1.61 -1.06; Zr(s) 1.12 1.31 -1.01; Si(s) -1.58 1.02 0.11; Si(s) 1.39 -3.18 -0.44"}}, "run_times": ["a search for a fragment's poses with the learned potential PET-MAD (57 atoms): 232 s on 16 vCPUs (Intel Xeon).", "a search for a step's saddles with the learned potential PET-MAD (57 atoms): 213 s on 16 vCPUs (AMD EPYC).", "rev-vdW-DF2 search for a saddle and its ends in our DFT code, with the learned potential PET-MAD choosing the steps (57 atoms): 382 s on 16 vCPUs (Intel Xeon).", "rev-vdW-DF2 relaxation of a slab in our DFT code (54 atoms): 18 s on 16 vCPUs (AMD EPYC).", "rev-vdW-DF2 single point on a slab in our DFT code, with a search for lower electronic states, 3 runs (54 to 57 atoms): 11 to 150 s each on 16 vCPUs (AMD EPYC).", "r²SCAN+rVV10 single point on a slab in our DFT code, with a search for lower electronic states, 2 runs (54 to 57 atoms): 53 to 105 s each on 16 vCPUs (AMD EPYC, Intel Xeon).", "optB88-vdW single point on a slab in our DFT code, with a search for lower electronic states, 2 runs (54 to 57 atoms): 25 to 50 s each on 16 vCPUs (AMD EPYC, Intel Xeon).", "RPBE single point on a slab in our DFT code, with a search for lower electronic states, 2 runs (54 to 57 atoms): 16 to 17 s each on 16 vCPUs (AMD EPYC, Intel Xeon).", "searches for saddles and their ends with a learned potential, and not DFT (57 atoms): 21 s on one shared H100.", "rev-vdW-DF2 force constants of an adsorbate by finite differences in our DFT code (57 atoms): 132 s on 16 vCPUs (AMD EPYC)."]}